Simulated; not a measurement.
{"material": "amorphous Sn₈₀Al₂₀ oxide", "nominal_atomic_percent": {"Al": 6.9, "O": 65.52, "Sn": 27.59}, "how_its_cells_were_made": "The learned potential PET-MAD-S 1.6 cooled 6 melts of about 100 atoms (starting temperature 3300 to 3600 K) at 73 to 80 K/ps, with its pressure corrected to DFT's, to 45% of their starting temperature, and then to 300 K in a few ps. VASP, in r²SCAN+rVV10 without spin, then relaxed each glass's atoms and volume at 0 K. Springs kept the hot anions from pairing. So fast a quench leaves more disorder than a real glass has, and the composition may really crystallise or unmix.", "cells": 6, "density": {"method": "The volume that VASP's r²SCAN+rVV10 gave after the learned potential's quench.", "known_error": "It was 4% from the measured density (root mean square) in 45 oxide glasses and dense films.", "g_per_cm3": 6.09}, "thermal_conductivity": {"method": "Calculated by the harmonic theory of Allen and Feldman, in r²SCAN+rVV10 without spin, by our plane-wave PAW DFT code. That relaxed each cell's atoms again at its volume, to 0.003 eV/Å, and found its force constants by perturbation theory, at 500 eV and Γ. They were interpolated to 4×4×4 wavevectors, with the long-ranged forces of the Born charges. A mode's diffusivity sums its couplings to the others by the heat flux, and we gave that sum's delta function a Gaussian's standard deviation of 1.2 to 1.3 meV, which is four spacings of the lower half of the modes. The modes have Bose–Einstein statistics, and the structure is frozen at every temperature. Anharmonicity, the long free paths of sound waves, any electrons' heat and a film's interfaces are left out.", "known_error": "It usually reads low, and it failed its check on films. For about 55 bulk oxide glasses at room temperature, it gave a median 0.8 of the measured value, and 0.65 to 1.1 for eight in ten. About a quarter of those were measured as diffusivities, which we multiplied by our own heat capacities. For 19 oxide and nitride films the median was 0.8 too, but that range was 0.5 to 1.6, and it predicted the changes between one laboratory's films no better than assuming none. In–Zn and In–Ga–Zn oxides read 0.45 to 0.75, and no oxide of Hf or Zr could be checked. Other temperatures are nearly unchecked, and the cold values can be much lower still, as Si₃N₄'s was at 100 K.", "numerical_tests": "In tests on three to fourteen oxide cells each, other k-points, a higher cutoff or HSE06 moved the value at 300 K by under 2%. Twice the atoms moved Al₂O₃'s by 2%, and SiO₂'s by −1 ± 8%. VASP's force constants, with our own sum, agreed within 3% in two cells.", "cautions": ["Some of these results are doubtful; see the notes after them."], "at_300_k_w_per_m_k": 0.846, "its_standard_error_over_the_cells": 0.02, "by_cell_at_300_k_w_per_m_k": {"1": 0.927, "2": 0.84, "3": 0.856, "4": 0.851, "5": 0.769, "6": 0.836}, "thermal_diffusivity_at_300_k_mm2_per_s": 0.343, "by_temperature_w_per_m_k": {"100 K": 0.426, "150 K": 0.586, "200 K": 0.702, "250 K": 0.786, "300 K": 0.846, "400 K": 0.922, "500 K": 0.964, "600 K": 0.989}, "notes_on_the_results": {"cautions": ["In cells 4 and 6, some interpolated modes away from Γ are imaginary, and are left out."]}}, "minimum_thermal_conductivity": {"method": "Cahill and Pohl's formula, for comparison, with the speeds of sound from Voigt's averages of VASP's r²SCAN+rVV10 elastic constants. For those a learned potential proposed how the ions follow a strain.", "known_error": "For about 75 oxides and nitrides, the value at 300 K was a median 1.0 times the measured one, and 0.7 to 1.6 for eight in ten. Such cells' Young's moduli average about a fifth under the measured ones, so the speeds are probably a tenth low.", "longitudinal_and_transverse_speeds_km_per_s": [5.54, 2.85], "at_300_k_w_per_m_k": 1.0, "at_high_temperature_w_per_m_k": 1.2}, "thermodynamics": {"method": "Our harmonic sums over the same r²SCAN+rVV10 modes of our DFT code, at constant volume.", "known_error": "They weren't checked against measurements. They leave out anharmonicity, expansion, the glass transition and the configurational entropy.", "heat_capacity_j_per_g_k": {"100 K": 0.157, "150 K": 0.242, "200 K": 0.312, "250 K": 0.365, "300 K": 0.405, "400 K": 0.457, "500 K": 0.487, "600 K": 0.505}, "vibrational_entropy_at_300_k_j_per_k_and_mole_of_atoms": 18.3, "zero_point_energy_mev_per_atom": 72.9}, "vibrations": {"method": "Our sums over the same harmonic r²SCAN+rVV10 modes and Allen–Feldman diffusivities of our DFT code, with the cells pooled. A participation ratio is 1 where all atoms share a mode's energy equally.", "known_error": "They weren't checked against measurements. In four cells of various glasses, VASP's wavenumbers agreed within about 5 cm⁻¹ (root mean square). So small a cell describes the lowest band poorly, and overstates a localised mode's participation ratio.", "columns": ["per cent of the modes", "their mean diffusivity in mm²/s", "per cent of the conductivity at 300 K", "their mean participation ratio at Γ", "per cent of the infrared intensity at Γ, by the Born charges of every cell"], "by_wavenumber_per_cm": {"0 to 50": [1.2, 1.207, 5.6, 0.14, 0.3], "50 to 100": [5.8, 0.579, 13.2, 0.23, 0.9], "100 to 150": [8.9, 0.459, 15.7, 0.28, 1.9], "150 to 200": [8.8, 0.399, 13.1, 0.35, 3.3], "200 to 250": [8.7, 0.354, 11.1, 0.39, 5.2], "250 to 300": [8.0, 0.291, 8.1, 0.4, 7.3], "300 to 350": [6.5, 0.254, 5.4, 0.37, 8.0], "350 to 400": [6.1, 0.239, 4.5, 0.33, 8.3], "400 to 450": [6.3, 0.242, 4.4, 0.31, 8.2], "450 to 500": [6.6, 0.27, 4.7, 0.31, 10.7], "500 to 550": [6.4, 0.284, 4.4, 0.3, 11.8], "550 to 600": [5.7, 0.264, 3.3, 0.28, 10.1], "600 to 650": [5.0, 0.242, 2.4, 0.25, 6.2], "650 to 700": [4.7, 0.216, 1.8, 0.21, 6.5], "700 to 750": [4.6, 0.175, 1.3, 0.18, 4.3], "750 to 800": [3.7, 0.132, 0.7, 0.12, 3.9], "800 to 850": [2.0, 0.091, 0.2, 0.07, 1.9], "850 to 900": [1.0, 0.05, 0.1, 0.04, 1.1], "900 to 950": [0.1, 0.023, 0.0, 0.03, 0.1], "950 to 1000": [0.1, 0.015, 0.0, 0.02, 0.1]}}, "dielectric_response": {"method": "Perturbation theory in r²SCAN+rVV10 by our DFT code, on a shifted 2×2×2 mesh, with the ions' part from the harmonic modes at Γ. One soft mode can dominate that part in a cell, so these are medians over every cell.", "known_error": "These weren't themselves checked against measurements. In 356 oxide cells both constants were a median 2% above those of a method in VASP, whose static constant erred by about 25% against measured oxides. That one was 1.6 to 1.8 times too high for five of nine films with much La or Zr, and only 0.4 to 0.6 of the four highest measured constants, those of Nb₂O₅, SrTa₂O₆, LaLuO₃ and a bismuth borate.", "electronic_dielectric_constant": 4.04, "static_dielectric_constant": 14.6, "mean_born_charges_e": {"Al": 3.0, "O": -2.04, "Sn": 4.11}}, "run_times": ["r²SCAN+rVV10 relaxation, perturbation theory with a field and Allen–Feldman sums in our DFT code, 6 runs (96 to 104 atoms): 544 to 707 s each on 16 vCPUs (AMD EPYC)."]}